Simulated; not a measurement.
{"formula": "V2Fe2Co", "space_group": "Cmcm", "property": "magnetocrystalline anisotropy and orbital moments", "method": {"name": "r²SCAN with spin–orbit coupling, in the projected form, by second variation, summed by tetrahedra", "program": "dft", "known_error": "On 20 ferromagnetic metals in our tests, given their measured structures and orders, it had the measured easy direction for 16 and the anisotropy constant within a factor of two for 10, but another order can reverse its sign. r²SCAN has no unique form for spins that can tilt. On 60 random magnets with small cells, in the DFT code but with smearing, older PAW data and coarser k-meshes, the spin–orbit part in its multicollinear form, which we trust less, differed from the projected form's by a median of 21%, and had the other sign for 6. In the projected form, second variation came within 10% of self-consistent runs for 56 of the 58 of those that had both."}, "notes": ["The anisotropy field is 2K/M, the magnetic hardness is √(K/μ₀M²), and the bound on the energy product is for a coercivity as large as that field.", "The anisotropy is for 0 K, and includes the dipolar energy. We haven't tested the orbital moments against measurements.", "The remaining notes are on the crystal's structure and ground state.", "r²SCAN puts the magnetic metals Cr, Fe and Co too low in energy beside many of their compounds, so one that has been made can seem unstable, most of all where that element is among its competing phases.", "r²SCAN can give a metal moments that are too large, or that the real one lacks, and can choose the wrong order."], "caution": "Some of these results are doubtful; see the notes after them.", "values": {"anisotropy_constant_MJ_per_m3": 0.21, "anisotropy_energy_meV_per_magnetic_atom": 0.016, "easy_axis": "a", "hard_axis": "c", "direction_is_clear_of_the_k_point_error": true, "anisotropy_field_T": 0.63, "magnetic_hardness_parameter": 0.61, "bound_on_the_energy_product_kJ_per_m3": 143, "spin_magnetisation_T": 0.85, "orbital_moments_μB": {"spins along a": {"V1": -0.017, "V2": -0.022, "Fe1": 0.049, "Fe2": 0.037, "Co": 0.059}, "spins along b": {"V1": -0.018, "V2": -0.017, "Fe1": 0.053, "Fe2": 0.037, "Co": 0.055}}}, "structure": {"cell": {"a": 2.904, "b": 20.377, "c": 4.076}, "sites": [["V", "4c", 0, 0.0497, 0.25], ["V", "4c", 0, 0.8478, 0.25], ["Fe", "4c", 0, 0.2491, 0.25], ["Fe", "4c", 0, 0.4478, 0.25], ["Co", "4c", 0, 0.6507, 0.25]], "relaxed_in": "r²SCAN", "starting_structure": "a calculated one from the Alexandria database"}, "ground_state": {"method": "r²SCAN", "program": "dft", "energy_above_hull_meV_per_atom": 103, "magnetic_order": "ferrimagnetic"}, "notes_on_the_results": {"notes": ["In the calculated order, spins are opposed in all of the Fe1–V2 pairs at 2.48 Å and in all of the Co–V2 pairs at 2.50 Å. An element's sites are numbered as they come in the structure. The real crystal's pattern can be another.", "Spin–orbit coupling is added to the collinear state by second variation. In r²SCAN the spin moments within atomic spheres are V1 −0.70, V2 −0.82, Fe1 2.64, Fe2 2.18, Co 1.73 μB. The magnetic atoms are taken to be those of V1, V2, Fe1, Fe2 and Co.", "The easiest direction is a. Spins along b cost 0.0161 meV per magnetic atom more, and along c, the hardest, 0.0262. The barrier between the first two is K = 0.214 MJ/m³, to within about 0.018 from the k-points and how they are summed.", "In meV per magnetic atom, the energy along b less that along a is made of +0.0017 from spin–orbit coupling in second variation with smearing, −0.0010 from removing the smearing and +0.0154 from the dipolar fields between the atoms (without a sample's shape). Half the change in each element's spin–orbit energy is V −0.0020, Fe −0.0223, Co +0.0255. That splits what two elements cause together equally between them, and would add up to the first part if second order were exact. The shares leave out what removing the smearing adds, so they are at best a rough guide to which element causes the anisotropy.", "Orbital moments are means over a site's atoms, projected on orthogonalised (Löwdin) atomic orbitals, in second variation, and positive where parallel to the atom's spin.", "The elements' parts nearly cancel, so second variation may be far off a self-consistent result.", "The dipolar part is summed over the spin density of the run without spin–orbit coupling. It leaves out each atom's field on itself, taking an atom to be all the points that lie nearest to it. With touching spheres as the atoms, it would be +0.0153 meV per magnetic atom, in place of +0.0154.", "In its projected form, r²SCAN sees the spin density only along the direction that is being tested, so a tilt of the spins away from that direction has no exchange field.", "The finest k-mesh has 3,240 points. The directions' energies are summed on it by tetrahedra, which have no smearing but converge more slowly with the k-mesh. The density, the spin and orbital moments and the elements' shares have a Gaussian smearing of 0.1 eV. The PAW data and the cutoff, of 561 eV, are the defaults of the DFT code."]}, "run_times": {"this_property": ["r²SCAN single point (10 atoms, 405 k-points, spin-polarised): 67 s on 4 vCPUs (Intel Xeon).", "NumPy and SciPy, dipolar sum over the spin density: 7 s on 4 vCPUs (Intel Xeon).", "r²SCAN single point with force-theorem magnetic anisotropy, continued from the converged state (10 atoms, 405 k-points, 3,240-point k-mesh for the non-self-consistent bands, spin-polarised): 11 min on 4 vCPUs (Intel Xeon).", "Together these used 50 vCPU-minutes."]}}